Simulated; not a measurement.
{"defect": "interstitial C", "place": "0.1 Å into the amorphous SiO₂ from interface 2, 4H-SiC(11-20) under nitrided SiO₂", "stack": "nitrided SiO₂ on 4H-SiC(11-20)", "series": ["interstitial C in a stack of nitrided SiO₂ on 4H-SiC(11-20), by its depth at interface 2, 4H-SiC(11-20) under nitrided SiO₂"], "model": "The clean cell has 251 atoms and is 10.7 × 10.1 Å in the plane. It repeats 15 Å of 4H-SiC and 12 Å of amorphous SiO₂, with no vacuum. In the plane the 4H-SiC has r²SCAN's lattice constant (a = 3.078 Å). The film is one small, fully bonded network of about 2.3 g/cm³, which stands in for the glass. Each face has seven Si–O and one C–Si bonds to the film, with six threefold N atoms in place of C. The cell is one of 48 networks that were annealed by switching bonds under a model of springs, with four H atoms on chosen sorts of site. The learned potential PET-MAD relaxed the lowest, and r²SCAN chose among eight for a low energy, a clean gap, a small field in the channel and a usual density. The cell was aged until 47 anneals and pushes with PET-MAD proposed nothing that r²SCAN put 0.01 eV lower. r²SCAN then relaxed its atoms and its period. A real interface has many local structures, and this is only one.", "method": "Plane-wave PAW DFT in our DFT code, with waves that fade out about a cutoff of 510 eV and end at 561, the one k-point (¼, ¼, ¼) and 0.01 eV of Gaussian smearing. The meta-GGA r²SCAN and the screened hybrid HSE06 each relaxed all the atoms, at a fixed lattice. The learned potential PET-MAD, which knows no charge, relaxed 80 starts near this site and proposed 24 forms. Rough neutral single points, and then the relaxed states' orbitals, suggested which charges could be stable with the Fermi level between about -1.6 and 4.7 eV on HSE06's scale below. No charge past ±4 was tried, nor past ±2 in a cell that differs from the clean one only by an O atom or an added H. r²SCAN relaxed the likeliest forms, and some that were built by rule, with the charge +2, +1, 0, −1 or −2. In each charge that it held, it also relaxed any new form among the lowest two that another learned potential found from those forms and 32 or more distortions. That search had two rounds, whose starts and forms are counted together, repeats included. The second had more and other distortions, and handed up to twice as many forms to r²SCAN. HSE06 relaxed the lowest of them and further starts, with the charge +2, +1, 0, −1 or −2. Each charge's lowest state was then solved again, in every functional, with a free spin and a search for lower electronic states. A charge counts only if it stays at the defect. Its periodic images are removed by this study's own solution of Komsa and Pasquarello's model, with a Gaussian charge and a fitted dipole between layers of calculated permittivity, lined up at the far atoms. As a check, HSE06 relaxed each state again in a cell of twice the area, without that search. A layer's band edges are calculated apart, in the same functional on a k-mesh, and lined up by the potential at its inner atoms. They are the bulk material's, and lack a thin layer's confinement, though a monolayer's are those of the lone sheet. A crystal's have r²SCAN's shift from spin–orbit coupling, which nothing else has, and a glass's lie in the tails of its bands. No energy has vibrations or temperature.", "known_errors": "Against 10 measured levels of dangling bonds at Si and SiC under SiO₂, HSE06 was 0.58 eV off on average (28% of the gap). That failed our check, as it did no better between like cases than predicting no change. On Si its +1/0 levels were on average 0.31 eV too low (28%), and its 0/−1 levels 0.13 eV too high (12%). On SiC those of a C adatom over a second-layer C, which may not be the measured centre, were 2.01 eV too high (62%). On the hollow site, which was tried afterwards, its +1/0 level was 0.43 eV too low (13%), and its 0/−1 level 0.92 eV too high (28%). Against 46 measured levels of main-group defects in bulk crystals, placed in the middle of such stacks' channels, HSE06 gave a value for 43, and was 0.13 eV off on average (7% of the gap). That missed our marks, but beat predicting no change between like cases. Against 24 measured levels of transition metals placed likewise, HSE06 was 0.18 eV off on average (13% of the gap). That passed our check. Against 9 measured levels in insulators, which are less surely assigned, HSE06 gave a value for 7, and was 0.54 eV off on average (8% of the insulator's calculated gap), mostly too low. That missed our marks, but beat predicting no change between like cases. Against 36 measured valence offsets at insulators, HSE06 was 0.73 eV off on average (36% of their size), mostly too low. That missed our marks, but beat predicting no change between like cases. HSE06's isotropic hyperfine couplings were a median of 22% from 9 measured ones. That missed our marks, but beat predicting no change between like cases. A 4×4 k-mesh moved r²SCAN's formation energies of seven defects by up to 0.03 eV (about 1%) in a stack on Si that is 12 Å wide, and a Si vacancy's by 0.18 eV (about 5%) in one of 11 Å. The search for forms had one round unless the method says two, and it can miss a lower one, above all in a glass. After one round, a harder search put some charge over 0.1 eV lower in r²SCAN in 18 of 70 random defects, by 0.55 eV on average (19% of those formation energies) and up to 1.3. After two, a third round did so in 8 of 50 others, by 0.47 eV on average (23% of those formation energies) and up to 1.0. A state with fewer than two unpaired electrons had our DFT code's light search for lower electronic states, and its standard one lowered none of 180 such states. In 139 defects, VASP's r²SCAN levels on the same structures differed by 0.02 eV on average (0.8% of the first layer's HSE06 gap).", "notes": ["In HSE06 these atoms have left their sites in the clean stack, by up to 1.6 Å: in charge −1 and −2, O206. The energies and levels of such a charge include that rearrangement.", "In charge +1 the atoms ended in different forms in HSE06 and r²SCAN, so part of their difference is one of structure.", "In HSE06's charge −1 and −2 the defect's rebonding has left C30 short of a bond, about 6 Å away and 2.3 Å into the 4H-SiC from interface 2, 4H-SiC(11-20) under nitrided SiO₂. A carrier on such an atom counts as staying at the defect, but the place given and the model of the images don't follow it there. ", "In HSE06's charge +2, +1 and 0 one of the stack's own H atoms has left its bond (Si1–H164), which makes another defect. Its energy and levels include that reaction.", "In HSE06's charge 0 the added atom has pushed one of the stack's own over 2 Å away. The place given is the added atom's, and the trap may lie several Å from it.", "A cell of twice the area moves HSE06's energy of charge −2 by +0.17 eV, so the values aren't converged to better than that.", "The defect may have further levels in its own layer's wider gap, since a charge whose orbital lies in the bands of 4H-SiC can't be kept on it here.", "At a level outside the gap of 4H-SiC, one of the two charges would in time give its carrier to those bands. It stays at the defect here, since this thin cell's gap is wider or its own atoms hold it."], "conventions": "Edges, levels and orbitals count from each functional's own valence edge of 4H-SiC, where that layer comes nearest to the defect. A formation energy has the Fermi level there, and exchanges atoms with graphite. A solid element has its r²SCAN structure, a dense k-mesh, and no spin unless it's Cr, Mn, Fe, Co or Ni. Atoms keep their numbers in the clean stack. The near atoms' places count from the defect's centre, with z across the layers. Each is at its periodic image nearest that, so a bond may cross the cell's edge. An IAO charge is an atom's charge in our DFT code's intrinsic atomic orbitals. A distortion includes any shift of whole layers against each other, which so small a cell can exaggerate.", "band_edges_eV": {"HSE06": {"4H-SiC": {"valence": 0.0, "conduction": 3.13}, "amorphous SiO₂": {"valence": -2.6, "conduction": 4.88}}, "HISS": {"4H-SiC": {"valence": 0.0, "conduction": 3.67}, "amorphous SiO₂": {"valence": -2.97, "conduction": 5.57}}, "TASK": {"4H-SiC": {"valence": 0.0, "conduction": 2.96}, "amorphous SiO₂": {"valence": -2.42, "conduction": 6.07}}, "r²SCAN": {"4H-SiC": {"valence": 0.0, "conduction": 2.6}, "amorphous SiO₂": {"valence": -2.16, "conduction": 4.2}}, "G₀W₀ from HSE06, in the bulk crystal, on HSE06's scale, with no like correction to the defect's levels": {"known_error": "G₀W₀'s edges aren't shown to be better than the hybrids'. It has no vertex terms or vibrations, its gap of Si is 1.41 eV, or 26% over the 1.12 measured at room temperature, and a start from r²SCAN made seven crystals' gaps 6 to 15% narrower.", "4H-SiC": {"valence": -0.68, "conduction": 3.01}}}, "lowest held charges as the Fermi level rises through the gap of 4H-SiC": {"HSE06": ["+2", "+1", "0"], "HISS": ["+2", "+1", "0"], "TASK": ["0"], "r²SCAN": ["0"]}, "charge_transition_levels": [{"charges": "+2/+1", "eV": {"HSE06": 0.21, "HISS": 0.42, "TASK": -0.14, "r²SCAN": -0.24}, "against 4H-SiC": {"in the gap": ["HSE06", "HISS"], "under the valence edge": ["TASK", "r²SCAN"]}, "in_HSE06": {"both_charges_can_be_the_lowest": true, "mass_weighted_distortion_angstrom_root_u": 2.2, "from the edges of 4H-SiC, eV": {"over_valence": 0.21, "under_conduction": 2.93}, "from the edges of amorphous SiO₂, eV": {"over_valence": 2.81, "under_conduction": 4.67}, "at the fixed atoms of charge +2": {"vertical_level_eV": 1.14, "relaxation_energy_eV": 0.94}, "eV in a cell of twice the area": 0.18}}, {"charges": "+1/0", "eV": {"HSE06": 0.24, "TASK": -0.23, "r²SCAN": -0.08}, "against 4H-SiC": {"in the gap": ["HSE06", "HISS"], "under the valence edge": ["TASK", "r²SCAN"]}, "in_HSE06": {"both_charges_can_be_the_lowest": true, "mass_weighted_distortion_angstrom_root_u": 1.6, "note": "The two charges differ in their bonds, so the distortion and any relaxation energy include that rebonding, which may have a barrier.", "from the edges of 4H-SiC, eV": {"over_valence": 0.24, "under_conduction": 2.9}, "from the edges of amorphous SiO₂, eV": {"over_valence": 2.83, "under_conduction": 4.64}, "at the fixed atoms of charge +1": {"vertical_level_eV": 1.39, "relaxation_energy_eV": 1.16}, "at the fixed atoms of charge 0": {"vertical_level_eV": -0.21}, "eV in a cell of twice the area": 0.21}}, {"charges": "0/−1", "eV": {"HSE06": 3.95, "HISS": 4.34, "TASK": 3.39, "r²SCAN": 3.4}, "against 4H-SiC": {"over the conduction edge": ["HSE06", "HISS", "TASK", "r²SCAN"]}, "in_HSE06": {"both_charges_can_be_the_lowest": false, "mass_weighted_distortion_angstrom_root_u": 21.2, "note": "The two charges differ in their bonds, so the distortion and any relaxation energy include that rebonding, which may have a barrier.", "from the edges of 4H-SiC, eV": {"over_valence": 3.95, "under_conduction": -0.82}, "from the edges of amorphous SiO₂, eV": {"over_valence": 6.55, "under_conduction": 0.92}, "eV in a cell of twice the area": 4.07}}, {"charges": "0/−2", "eV": {"HSE06": 3.59, "HISS": 4.01, "TASK": 3.14, "r²SCAN": 3.09}, "against 4H-SiC": {"over the conduction edge": ["HSE06", "HISS", "TASK", "r²SCAN"]}, "in_HSE06": {"both_charges_can_be_the_lowest": true, "mass_weighted_distortion_angstrom_root_u": 21.3, "note": "The two charges differ in their bonds, so the distortion and any relaxation energy include that rebonding, which may have a barrier.", "from the edges of 4H-SiC, eV": {"over_valence": 3.59, "under_conduction": -0.45}, "from the edges of amorphous SiO₂, eV": {"over_valence": 6.18, "under_conduction": 1.29}, "eV in a cell of twice the area": 3.67}}, {"charges": "−1/−2", "eV": {"HSE06": 3.22, "TASK": 2.89, "r²SCAN": 2.78}, "against 4H-SiC": {"over the conduction edge": ["HSE06", "HISS", "r²SCAN"], "in the gap": ["TASK"]}, "in_HSE06": {"both_charges_can_be_the_lowest": false, "mass_weighted_distortion_angstrom_root_u": 1.2, "from the edges of 4H-SiC, eV": {"over_valence": 3.22, "under_conduction": -0.09}, "from the edges of amorphous SiO₂, eV": {"over_valence": 5.82, "under_conduction": 1.65}, "at the fixed atoms of charge −2": {"vertical_level_eV": 2.38, "relaxation_energy_eV": 0.85}, "eV in a cell of twice the area": 3.27}}], "U = E(q+1) + E(q−1) − 2E(q), in eV, by q": {"+1": {"HSE06": 0.03, "HISS": 0.04, "TASK": -0.09, "r²SCAN": 0.16}, "0": {"HSE06": 3.72, "HISS": 3.88, "TASK": 3.62, "r²SCAN": 3.48}, "−1": {"HSE06": -0.73, "HISS": -0.65, "TASK": -0.5, "r²SCAN": -0.62}}, "charge_states": [{"charge": "+2", "formation_energy_eV": {"HSE06": 2.85, "HISS": 2.43, "r²SCAN": 3.67}, "in_HSE06": {"net_spin_moment_mu_B": 0, "atoms": [{"atom": "C252", "bonds_angstrom": {"H164": 1.106, "N2": 1.285, "Si11": 1.859}, "bond_angles_degrees": [114.8, 117.7, 121.8], "iao_charge": -0.17}, {"atom": "Si1", "bonds_angstrom": {"N2": 1.754, "C8": 1.756, "C20": 1.784}, "bond_angles_degrees": [107.7, 113.4, 132.9], "iao_charge": 1.26, "iao_charge_in_the_clean_stack": 1.02}, {"atom": "H164", "bonds_angstrom": {"C252": 1.106}, "iao_charge": 0.2, "iao_charge_in_the_clean_stack": -0.11}, {"atom": "N2", "bonds_angstrom": {"C252": 1.285, "Si1": 1.754, "Si17": 1.836}, "bond_angles_degrees": [104.3, 117.4, 132.6], "iao_charge": -0.52, "iao_charge_in_the_clean_stack": -1.07}, {"atom": "Si11", "bonds_angstrom": {"O210": 1.597, "N12": 1.707, "C252": 1.859, "C30": 1.92}, "bond_angles_degrees": [98.1, 99.6, 110.9, 112.9, 115.2, 117.8], "iao_charge": 1.41, "iao_charge_in_the_clean_stack": 1.48}], "new_bonds_angstrom": {"N2–C252": 1.29, "Si11–C252": 1.86, "H164–C252": 1.11}, "broken_bonds_angstrom": {"Si1–H164": 2.44, "N2–Si11": 2.76}, "largest_move_of_a_host_atom_angstrom": {"within 5 Å": 1.32, "beyond": 0.29}, "localised_orbitals": [{"eV": 0.77, "spin": "both", "filling": 0.0, "share_on_the_near_atoms": 0.81, "largest_shares": {"C252": 0.28, "N2": 0.18, "Si1": 0.13, "H164": 0.09}}, {"eV": 1.81, "spin": "both", "filling": 0.0, "share_on_the_near_atoms": 0.72, "largest_shares": {"Si1": 0.29, "C252": 0.16, "H164": 0.07, "C8": 0.07}}], "included_correction_for_periodic_images_eV": 0.28, "near_atoms_angstrom": {"C252": [-0.07, 0.22, 0.12], "H164": [-0.25, -0.52, -0.69], "N2": [0.86, -0.04, 0.96], "Si11": [-1.55, 1.25, 0.58], "Si1": [0.91, -1.79, 1.04], "O210": [-2.42, 0.98, -0.73], "Si17": [1.52, 0.89, 2.41], "C30": [-2.12, 0.3, 2.15], "O206": [1.17, 2.82, -0.5], "O229": [0.5, -0.92, -2.99], "C20": [-0.34, -2.32, 2.19], "N12": [-1.15, 2.86, 0.96], "O239": [-1.19, 0.86, -3.12], "Si29": [-2.15, -1.6, 2.22], "O213": [3.48, 0.12, -0.4], "C8": [2.47, -2.46, 0.57], "Si5": [0.5, 3.42, 0.84]}}, "change of HSE06's formation energy in a cell of twice the area, eV": 0.05, "higher_forms_without_the_electronic_search": {"r²SCAN": [{"eV_higher": 0.22, "net_spin_moment_mu_B": 0, "new_bonds_angstrom": {"N2–C252": 1.19, "Si11–C252": 2.0, "Si17–C252": 2.04}, "broken_bonds_angstrom": {"N2–Si11": 2.71, "N2–Si17": 2.89}}, {"eV_higher": 0.3, "net_spin_moment_mu_B": 0, "new_bonds_angstrom": {"N2–C252": 1.19, "Si11–C252": 2.0, "Si17–C252": 2.04}, "broken_bonds_angstrom": {"N2–Si11": 2.71, "N2–Si17": 2.89}}, {"eV_higher": 0.42, "net_spin_moment_mu_B": 0, "new_bonds_angstrom": {"N2–C252": 1.15, "Si11–C252": 1.87}, "broken_bonds_angstrom": {"N2–Si11": 2.9, "N2–Si17": 3.01}}, {"eV_higher": 0.65, "net_spin_moment_mu_B": 0, "new_bonds_angstrom": {"Si1–C252": 2.01, "H164–C252": 1.09, "O210–C252": 1.37}, "broken_bonds_angstrom": {"Si1–H164": 2.85}}, {"eV_higher": 1.1, "net_spin_moment_mu_B": 0, "new_bonds_angstrom": {"Si5–C252": 1.99, "Si191–C252": 1.92, "O206–C252": 1.18}, "broken_bonds_angstrom": {"Si5–O206": 2.82, "Si191–O206": 2.71}}]}}, {"charge": "+1", "formation_energy_eV": {"HSE06": 3.06, "HISS": 2.85, "r²SCAN": 3.43}, "in_HSE06": {"net_spin_moment_mu_B": 1, "atoms": [{"atom": "C252", "bonds_angstrom": {"H164": 1.098, "N2": 1.364, "Si11": 1.845}, "bond_angles_degrees": [116.2, 118.8, 124.0], "iao_charge": -0.41}, {"atom": "Si1", "bonds_angstrom": {"N2": 1.722, "C8": 1.825, "C20": 1.827}, "bond_angles_degrees": [107.1, 115.3, 121.0], "iao_charge": 1.19, "iao_charge_in_the_clean_stack": 1.02}, {"atom": "H164", "bonds_angstrom": {"C252": 1.098}, "iao_charge": 0.22, "iao_charge_in_the_clean_stack": -0.11}, {"atom": "N2", "bonds_angstrom": {"C252": 1.364, "Si1": 1.722, "Si17": 1.738}, "bond_angles_degrees": [85.5, 122.4, 138.4], "iao_charge": -0.67, "iao_charge_in_the_clean_stack": -1.07}, {"atom": "Si11", "bonds_angstrom": {"O210": 1.61, "N12": 1.747, "C252": 1.845, "C30": 1.909}, "bond_angles_degrees": [100.7, 106.4, 107.4, 113.0, 113.2, 116.0], "iao_charge": 1.4, "iao_charge_in_the_clean_stack": 1.48}], "new_bonds_angstrom": {"N2–C252": 1.36, "Si11–C252": 1.85, "H164–C252": 1.1}, "broken_bonds_angstrom": {"Si1–H164": 2.43, "N2–Si11": 2.74}, "largest_move_of_a_host_atom_angstrom": {"within 5 Å": 1.71, "beyond": 0.27}, "hirshfeld_spins": {"C252": 0.29, "N2": 0.24, "Si1": 0.16, "H164": 0.04}, "hyperfine_couplings_MHz": [{"atom": "H164", "isotope": "H-1", "isotropic": 65.0, "principal_values": [45.8, 59.6, 89.5]}, {"atom": "C252", "isotope": "C-13", "isotropic": 19.4, "principal_values": [-16.3, -13.7, 88.3]}, {"atom": "Si1", "isotope": "Si-29", "isotropic": -24.3, "principal_values": [-71.2, -1.6, 0.1]}, {"atom": "N2", "isotope": "N-14", "isotropic": 7.1, "principal_values": [-7.6, -6.7, 35.5]}], "localised_orbitals": [{"eV": 1.06, "spin": "down", "filling": 0.0, "share_on_the_near_atoms": 0.84, "largest_shares": {"C252": 0.21, "N2": 0.2, "Si1": 0.18, "H164": 0.09}}, {"eV": 2.83, "spin": "up", "filling": 0.0, "share_on_the_near_atoms": 0.75, "largest_shares": {"Si1": 0.32, "C252": 0.15, "C8": 0.08}}], "included_correction_for_periodic_images_eV": 0.08, "near_atoms_angstrom": {"C252": [0.0, 0.13, 0.06], "H164": [0.18, -0.22, -0.96], "N2": [1.02, 0.07, 0.97], "Si11": [-1.48, 1.1, 0.58], "Si1": [0.77, -1.64, 0.92], "O210": [-2.41, 0.94, -0.72], "Si17": [1.54, 0.89, 2.41], "C30": [-2.13, 0.28, 2.18], "O206": [1.2, 2.84, -0.49], "N12": [-1.12, 2.76, 0.96], "O229": [0.51, -0.92, -3.02], "C20": [-0.35, -2.3, 2.21], "C8": [2.39, -2.41, 0.59], "O239": [-1.2, 0.86, -3.15], "Si29": [-2.15, -1.61, 2.23], "Si5": [0.5, 3.39, 0.86], "O213": [3.52, 0.13, -0.41]}}, "change of HSE06's formation energy in a cell of twice the area, eV": 0.03, "higher_forms_without_the_electronic_search": {"r²SCAN": [{"eV_higher": 0.07, "net_spin_moment_mu_B": 1, "new_bonds_angstrom": {"N2–C252": 1.23, "Si11–C252": 1.91, "Si17–C252": 1.95}, "broken_bonds_angstrom": {"N2–Si11": 2.61, "N2–Si17": 2.87}}, {"eV_higher": 0.12, "net_spin_moment_mu_B": 1, "new_bonds_angstrom": {"Si1–C252": 1.93, "H164–C252": 1.08, "O210–C252": 1.49}, "broken_bonds_angstrom": {"Si1–H164": 2.8}}, {"eV_higher": 0.36, "net_spin_moment_mu_B": 1, "new_bonds_angstrom": {"Si1–C252": 1.8, "N2–C252": 1.24}, "broken_bonds_angstrom": {"Si1–N2": 2.84}}, {"eV_higher": 0.48, "net_spin_moment_mu_B": 1, "new_bonds_angstrom": {"N2–C252": 1.24, "Si11–C252": 1.81}, "broken_bonds_angstrom": {"N2–Si11": 2.82}}, {"eV_higher": 1.09, "net_spin_moment_mu_B": 1, "new_bonds_angstrom": {"Si5–C252": 1.99, "Si191–C252": 1.92, "O206–C252": 1.18}, "broken_bonds_angstrom": {"Si5–O206": 2.83, "Si191–O206": 2.7}}]}}, {"charge": "0", "formation_energy_eV": {"HSE06": 3.29, "HISS": 3.31, "r²SCAN": 3.35}, "in_HSE06": {"net_spin_moment_mu_B": 0, "atoms": [{"atom": "C252", "bonds_angstrom": {"H164": 1.088, "N2": 1.454, "Si11": 1.835, "Si1": 1.875}, "bond_angles_degrees": [60.4, 108.1, 113.3, 116.1, 116.8, 125.6], "iao_charge": -0.59}, {"atom": "Si1", "bonds_angstrom": {"N2": 1.713, "C20": 1.874, "C252": 1.875, "C8": 1.893}, "bond_angles_degrees": [47.6, 103.8, 113.1, 116.8, 117.6, 129.0], "iao_charge": 1.11, "iao_charge_in_the_clean_stack": 1.02}, {"atom": "H164", "bonds_angstrom": {"C252": 1.088}, "iao_charge": 0.2, "iao_charge_in_the_clean_stack": -0.11}, {"atom": "N2", "bonds_angstrom": {"C252": 1.454, "Si17": 1.664, "Si1": 1.713}, "bond_angles_degrees": [72.1, 125.7, 145.1], "iao_charge": -0.84, "iao_charge_in_the_clean_stack": -1.07}, {"atom": "Si11", "bonds_angstrom": {"O210": 1.625, "N12": 1.784, "C252": 1.835, "C30": 1.909}, "bond_angles_degrees": [102.2, 104.7, 108.6, 109.9, 115.6, 116.1], "iao_charge": 1.4, "iao_charge_in_the_clean_stack": 1.48}], "new_bonds_angstrom": {"Si1–C252": 1.88, "N2–C252": 1.45, "Si11–C252": 1.84, "H164–C252": 1.09}, "broken_bonds_angstrom": {"Si1–H164": 2.56, "N2–Si11": 2.67}, "largest_move_of_a_host_atom_angstrom": {"within 5 Å": 2.15, "beyond": 0.26}, "included_correction_for_periodic_images_eV": 0.0, "near_atoms_angstrom": {"C252": [0.0, 0.0, 0.0], "H164": [0.34, 0.19, -1.02], "N2": [1.06, 0.12, 0.99], "Si11": [-1.43, 0.99, 0.57], "Si1": [0.67, -1.54, 0.84], "O210": [-2.42, 0.94, -0.71], "Si17": [1.54, 0.89, 2.39], "N12": [-1.09, 2.7, 0.96], "C30": [-2.13, 0.25, 2.19], "O206": [1.22, 2.85, -0.49], "C20": [-0.35, -2.29, 2.21], "O229": [0.51, -0.91, -3.06], "C8": [2.35, -2.38, 0.62], "O239": [-1.22, 0.87, -3.17], "Si29": [-2.14, -1.63, 2.24], "Si5": [0.51, 3.37, 0.87], "O213": [3.55, 0.13, -0.41]}}, "change of HSE06's formation energy in a cell of twice the area, eV": 0.01, "higher_forms_without_the_electronic_search": {"r²SCAN": [{"eV_higher": 0.9, "net_spin_moment_mu_B": 0, "new_bonds_angstrom": {"N2–C252": 1.28, "Si11–C252": 1.84, "Si17–C252": 1.91}, "broken_bonds_angstrom": {"N2–Si11": 2.43, "N2–Si17": 2.95}}, {"eV_higher": 1.19, "net_spin_moment_mu_B": 0, "new_bonds_angstrom": {"Si5–C252": 1.89, "Si191–C252": 1.86, "O206–C252": 1.22}, "broken_bonds_angstrom": {"Si5–O206": 2.72, "Si191–O206": 2.68}}, {"eV_higher": 1.31, "net_spin_moment_mu_B": 0, "new_bonds_angstrom": {"Si1–C252": 1.82, "N2–C252": 1.3, "Si11–C252": 1.87}, "broken_bonds_angstrom": {"Si1–N2": 2.75}}, {"eV_higher": 1.43, "net_spin_moment_mu_B": 0, "new_bonds_angstrom": {"Si1–C252": 1.88, "Si11–C252": 2.1, "H164–C252": 1.07, "O210–C252": 1.67}, "broken_bonds_angstrom": {"Si1–H164": 2.75}}, {"eV_higher": 2.62, "net_spin_moment_mu_B": 0, "new_bonds_angstrom": {"Si5–C252": 1.95, "Si11–O206": 1.68, "Si191–C252": 1.88, "O250–C252": 1.28}, "broken_bonds_angstrom": {"Si5–O206": 2.86, "Si11–C30": 3.05, "Si191–O250": 2.87}}, {"eV_higher": 3.01, "net_spin_moment_mu_B": 0, "new_bonds_angstrom": {"Si5–C252": 1.87, "Si11–C252": 2.17, "O206–C252": 1.27}, "broken_bonds_angstrom": {"Si5–O206": 2.83}}]}}, {"charge": "−1", "formation_energy_eV": {"HSE06": 7.25, "HISS": 7.65, "r²SCAN": 6.75}, "in_HSE06": {"net_spin_moment_mu_B": 1, "atoms": [{"atom": "C252", "bonds_angstrom": {"O250": 1.368, "Si191": 1.812, "Si5": 1.876}, "bond_angles_degrees": [113.8, 114.4, 128.5], "iao_charge": -0.46}, {"atom": "Si5", "bonds_angstrom": {"N6": 1.733, "N12": 1.76, "C252": 1.876, "C18": 1.884}, "bond_angles_degrees": [91.5, 101.5, 109.0, 113.3, 115.3, 126.5], "iao_charge": 1.24, "iao_charge_in_the_clean_stack": 1.48}, {"atom": "O206", "bonds_angstrom": {"Si191": 1.616, "Si11": 1.667}, "bond_angles_degrees": [152.1], "iao_charge": -0.92, "iao_charge_in_the_clean_stack": -0.9}, {"atom": "Si11", "bonds_angstrom": {"O210": 1.64, "O206": 1.667, "N2": 1.752, "N12": 1.768}, "bond_angles_degrees": [100.4, 101.6, 104.2, 113.3, 114.7, 119.4], "iao_charge": 1.63, "iao_charge_in_the_clean_stack": 1.48}, {"atom": "C30", "bonds_angstrom": {"Si23": 1.785, "Si29": 1.797, "Si43": 1.812}, "bond_angles_degrees": [110.5, 111.0, 111.2], "iao_charge": -1.2, "iao_charge_in_the_clean_stack": -1.09}, {"atom": "Si191", "bonds_angstrom": {"O206": 1.616, "O242": 1.63, "O201": 1.632, "C252": 1.812}, "bond_angles_degrees": [98.9, 105.5, 107.4, 111.2, 112.5, 121.2], "iao_charge": 1.67, "iao_charge_in_the_clean_stack": 1.83}, {"atom": "O250", "bonds_angstrom": {"C252": 1.368, "Si7": 1.694}, "bond_angles_degrees": [111.7], "iao_charge": -0.55, "iao_charge_in_the_clean_stack": -0.91}], "new_bonds_angstrom": {"Si5–C252": 1.88, "Si11–O206": 1.67, "Si191–C252": 1.81, "O250–C252": 1.37}, "broken_bonds_angstrom": {"Si5–O206": 2.86, "Si11–C30": 3.08, "Si191–O250": 2.87}, "largest_move_of_a_host_atom_angstrom": {"within 5 Å": 1.57, "beyond": 0.51}, "hirshfeld_spins": {"C252": 0.53, "O250": 0.16, "Si191": 0.08}, "hyperfine_couplings_MHz": [{"atom": "C252", "isotope": "C-13", "isotropic": 75.8, "principal_values": [10.9, 13.2, 203.4]}, {"atom": "O250", "isotope": "O-17", "isotropic": -19.2, "principal_values": [-74.8, 7.8, 9.3]}, {"atom": "Si191", "isotope": "Si-29", "isotropic": 42.6, "principal_values": [35.6, 44.4, 48.0]}, {"atom": "Si5", "isotope": "Si-29", "isotropic": 33.1, "principal_values": [30.6, 32.3, 36.5]}], "localised_orbitals": [{"eV": 0.85, "spin": "up", "filling": 1.0, "share_on_the_near_atoms": 0.93, "largest_shares": {"C252": 0.5, "O250": 0.19}}, {"eV": 3.71, "spin": "down", "filling": 0.0, "share_on_the_near_atoms": 0.88, "largest_shares": {"C252": 0.47, "O250": 0.12}}], "included_correction_for_periodic_images_eV": 0.01, "near_atoms_angstrom": {"N2": [0.51, 0.33, 0.89], "Si11": [-0.54, 1.41, -0.01], "Si1": [0.5, -1.43, 0.78], "H164": [-0.2, -1.78, -0.47], "O210": [-1.81, 0.79, -0.84], "O206": [0.46, 1.86, -1.27], "Si17": [1.38, 0.97, 2.28], "C20": [-0.41, -2.15, 2.28], "N12": [-0.91, 2.93, 0.81], "C30": [-2.2, 0.29, 2.33], "C8": [2.29, -2.16, 0.73], "O229": [0.43, -1.18, -3.06], "Si29": [-2.2, -1.51, 2.3], "O213": [3.49, 0.23, -0.42], "O239": [-1.22, 0.74, -3.45], "Si191": [1.55, 2.84, -1.95], "Si5": [0.65, 3.75, 0.87], "C18": [1.48, 2.85, 2.31], "Si43": [-1.29, 0.92, 3.76], "O242": [2.76, 2.02, -2.68], "C252": [1.87, 3.92, -0.53], "Si23": [-3.87, 0.92, 2.3], "Si7": [2.19, -4.05, 0.85], "N6": [0.57, -4.61, 1.08], "O201": [0.88, 3.75, -3.12], "O250": [2.59, -4.99, -0.5]}}, "change of HSE06's formation energy in a cell of twice the area, eV": 0.12, "higher_forms_without_the_electronic_search": {"HSE06": [{"eV_higher": 0.12, "net_spin_moment_mu_B": 1, "new_bonds_angstrom": {"N2–C252": 1.35, "Si11–C252": 1.79, "Si17–C252": 1.82}, "broken_bonds_angstrom": {"N2–Si11": 2.35, "N2–Si17": 2.96}}], "r²SCAN": [{"eV_higher": 0.09, "net_spin_moment_mu_B": 1, "new_bonds_angstrom": {"N2–C252": 1.36, "Si11–C252": 1.8, "Si17–C252": 1.82}, "broken_bonds_angstrom": {"N2–Si11": 2.38, "N2–Si17": 2.97}}, {"eV_higher": 0.14, "net_spin_moment_mu_B": 1, "new_bonds_angstrom": {"Si5–C252": 1.8, "Si11–O206": 1.88, "Si191–C252": 1.8, "O206–C252": 1.34}, "broken_bonds_angstrom": {"Si5–O206": 2.59, "Si191–O206": 2.86}}, {"eV_higher": 0.24, "net_spin_moment_mu_B": 1, "new_bonds_angstrom": {"Si1–C252": 1.78, "N2–C252": 1.4, "Si11–C252": 1.83}, "broken_bonds_angstrom": {"Si1–N2": 2.71}}, {"eV_higher": 0.35, "net_spin_moment_mu_B": 1, "new_bonds_angstrom": {"Si1–C252": 1.83, "N2–C252": 1.38, "Si11–C252": 1.79}, "broken_bonds_angstrom": {"N2–Si11": 2.67}}, {"eV_higher": 1.19, "net_spin_moment_mu_B": 1, "new_bonds_angstrom": {"Si5–C252": 1.81, "Si11–C252": 1.88, "O206–C252": 1.36}, "broken_bonds_angstrom": {"Si5–O206": 2.83, "Si11–C30": 2.82}}, {"eV_higher": 1.24, "net_spin_moment_mu_B": 1, "new_bonds_angstrom": {"Si1–C252": 1.77, "N2–C252": 1.44}, "broken_bonds_angstrom": {"Si1–N2": 2.71}}]}}, {"charge": "−2", "formation_energy_eV": {"HSE06": 10.47, "HISS": 11.34, "r²SCAN": 9.53}, "in_HSE06": {"net_spin_moment_mu_B": 0, "atoms": [{"atom": "C252", "bonds_angstrom": {"O250": 1.464, "Si191": 1.746, "Si5": 1.798}, "bond_angles_degrees": [112.9, 114.3, 126.1], "iao_charge": -0.8}, {"atom": "Si5", "bonds_angstrom": {"N6": 1.745, "N12": 1.796, "C252": 1.798, "C18": 1.931}, "bond_angles_degrees": [94.8, 97.6, 109.8, 110.8, 113.6, 130.1], "iao_charge": 1.22, "iao_charge_in_the_clean_stack": 1.48}, {"atom": "O206", "bonds_angstrom": {"Si191": 1.637, "Si11": 1.648}, "bond_angles_degrees": [147.0], "iao_charge": -0.92, "iao_charge_in_the_clean_stack": -0.9}, {"atom": "Si11", "bonds_angstrom": {"O206": 1.648, "O210": 1.65, "N2": 1.757, "N12": 1.762}, "bond_angles_degrees": [100.5, 102.7, 106.0, 113.0, 114.2, 118.0], "iao_charge": 1.63, "iao_charge_in_the_clean_stack": 1.48}, {"atom": "C30", "bonds_angstrom": {"Si23": 1.781, "Si29": 1.793, "Si43": 1.806}, "bond_angles_degrees": [111.2, 111.6, 111.7], "iao_charge": -1.21, "iao_charge_in_the_clean_stack": -1.09}, {"atom": "Si191", "bonds_angstrom": {"O206": 1.637, "O201": 1.663, "O242": 1.666, "C252": 1.746}, "bond_angles_degrees": [100.0, 102.9, 108.3, 109.4, 113.3, 122.6], "iao_charge": 1.6, "iao_charge_in_the_clean_stack": 1.83}, {"atom": "O250", "bonds_angstrom": {"C252": 1.464, "Si7": 1.635}, "bond_angles_degrees": [108.0], "iao_charge": -0.65, "iao_charge_in_the_clean_stack": -0.91}], "new_bonds_angstrom": {"Si5–C252": 1.8, "Si11–O206": 1.65, "Si191–C252": 1.75, "O250–C252": 1.46}, "broken_bonds_angstrom": {"Si5–O206": 2.85, "Si11–C30": 3.13, "Si191–O250": 2.86}, "largest_move_of_a_host_atom_angstrom": {"within 5 Å": 1.59, "beyond": 0.52}, "localised_orbitals": [{"eV": 2.8, "spin": "both", "filling": 1.0, "share_on_the_near_atoms": 0.94, "largest_shares": {"C252": 0.52, "O250": 0.13}}], "included_correction_for_periodic_images_eV": 0.25, "near_atoms_angstrom": {"N2": [0.5, 0.34, 0.9], "Si11": [-0.51, 1.43, -0.03], "Si1": [0.5, -1.42, 0.78], "H164": [-0.2, -1.78, -0.46], "O210": [-1.8, 0.79, -0.84], "O206": [0.46, 1.85, -1.29], "Si17": [1.38, 0.98, 2.28], "C20": [-0.41, -2.15, 2.29], "N12": [-0.9, 2.94, 0.8], "C8": [2.29, -2.14, 0.74], "C30": [-2.2, 0.28, 2.34], "O229": [0.44, -1.18, -3.06], "Si29": [-2.19, -1.51, 2.3], "O213": [3.51, 0.22, -0.42], "O239": [-1.23, 0.74, -3.45], "Si191": [1.57, 2.9, -1.89], "Si5": [0.69, 3.77, 0.8], "C18": [1.46, 2.85, 2.32], "Si43": [-1.29, 0.92, 3.76], "O242": [2.74, 2.02, -2.68], "C252": [1.92, 3.91, -0.51], "Si23": [-3.87, 0.92, 2.3], "Si7": [2.2, -4.05, 0.8], "N6": [0.59, -4.59, 1.09], "O201": [0.91, 3.73, -3.17], "O250": [2.61, -4.88, -0.54]}}, "change of HSE06's formation energy in a cell of twice the area, eV": 0.17, "higher_forms_without_the_electronic_search": {"r²SCAN": [{"eV_higher": 0.48, "net_spin_moment_mu_B": 0, "new_bonds_angstrom": {"Si5–C252": 1.75, "Si11–O206": 1.66, "Si191–C252": 1.72, "O206–C252": 1.44}, "broken_bonds_angstrom": {"Si5–O206": 2.66, "Si11–C30": 2.88, "Si191–O206": 2.81}}, {"eV_higher": 0.66, "net_spin_moment_mu_B": 0, "new_bonds_angstrom": {"N2–C252": 1.39, "Si11–C252": 1.78, "Si17–C252": 1.79}, "broken_bonds_angstrom": {"N2–Si11": 2.32, "N2–Si17": 2.97}}, {"eV_higher": 0.92, "net_spin_moment_mu_B": 0, "new_bonds_angstrom": {"Si1–C252": 1.81, "N2–C252": 1.42, "Si11–C252": 1.77}, "broken_bonds_angstrom": {"N2–Si11": 2.62}}, {"eV_higher": 1.27, "net_spin_moment_mu_B": 0, "new_bonds_angstrom": {"Si5–C252": 1.77, "Si11–C252": 1.8, "O206–C252": 1.45}, "broken_bonds_angstrom": {"Si5–O206": 2.81, "Si11–C30": 3.12}}]}}], "to_add_to_HSE06's_formation_energies_eV": {"with C from 4H-SiC that is in equilibrium with the element Si": 0.55}, "agreement_of_the_functionals": {"formation_energies_of_one_sign": "5 of 5"}, "run_times": ["r²SCAN relaxation in our DFT code, 45 runs (251 to 252 atoms): 35 to 762 s each on 16 vCPUs (AMD EPYC, AMD EPYC 9755, Intel Xeon, Intel Xeon 6975P-C).", "search of the defect's forms with the learned potential PET-MAD, 2 runs (252 atoms): 593 to 603 s each on 16 vCPUs (AMD EPYC).", "r²SCAN single point with a search for lower states in our DFT code, 11 runs (251 to 252 atoms): 76 to 1,093 s each on 16 vCPUs (AMD EPYC, Intel Xeon, Intel Xeon 6975P-C).", "r²SCAN rough single points on the proposed forms in our DFT code, 4 runs (252 atoms): 73 to 177 s each on 16 vCPUs (AMD EPYC, Intel Xeon).", "relaxations with a learned potential, and not DFT, 10 runs (252 atoms): 8 to 23 s each on one shared H100.", "HSE06 relaxation in our DFT code, 8 runs (251 to 252 atoms): 236 to 1,414 s each on 16 vCPUs (AMD EPYC, Intel Xeon, Intel Xeon 6975P-C).", "HSE06 single point with a search for lower states in our DFT code (251 atoms): 25 s on one H200.", "HSE06 single point with a search for lower states in our DFT code, 10 runs (252 atoms): 795 to 4,572 s each on 16 vCPUs (AMD EPYC, Intel Xeon, Intel Xeon 6975P-C, Intel Xeon Platinum 8259CL).", "HISS single point with a search for lower states in our DFT code, 5 runs (252 atoms): 780 to 1,886 s each on 16 vCPUs (AMD EPYC, Intel Xeon, Intel Xeon 6975P-C).", "HISS single point with a search for lower states in our DFT code (251 atoms): 45 s on one H200.", "TASK single point with a search for lower states in our DFT code, 6 runs (251 to 252 atoms): 71 to 461 s each on 16 vCPUs (AMD EPYC, Intel Xeon).", "HSE06 relaxation in our DFT code (502 atoms): 31 s on one H200.", "HSE06 relaxation in our DFT code, 3 runs (503 atoms): 475 to 557 s each on 32 vCPUs (AMD EPYC).", "HSE06 relaxation in our DFT code, 2 runs (503 atoms): 61 to 65 s each on one H100."]}